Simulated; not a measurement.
{"formula": "Pu2O2(CN2)", "space_group": "P-3m1", "property": "altermagnetism and spin splitting", "method": {"name": "r²SCAN", "program": "dft", "known_error": "Its classing of a given order agreed with a second analysis for all 137 antiferromagnets in our tests, so it is as sure as the calculated order and structure."}, "notes": ["These values belong to the calculated collinear order, which may well not be the real one, and another order would have others.", "In the calculated order, spins are opposed in all of the Pu–Pu pairs at 3.76 Å and in none at 3.87 Å. The real crystal's pattern can be another.", "The values leave out spin–orbit coupling.", "The remaining notes are on the crystal's structure and ground state.", "A partly filled 5f shell has several states in r²SCAN, and a calculation can end in one that is up to 0.1 eV per atom above the lowest, with another gap and another ranking of the magnetic orders.", "The moments on plutonium are the spins alone, without the orbital moment, which opposes the spin and is usually as large or larger. The real moments on plutonium, and their order, may be quite different, or they may vanish. With five 5f electrons plutonium's real moment is about 1 μB at most, and with six it is zero, so a larger spin here doesn't mean a larger real moment.", "r²SCAN puts the filled 5f levels of plutonium too high and the empty ones too low, so the real gap may be much wider than r²SCAN's.", "With spin–orbit coupling a gap in r²SCAN is usually too narrow, so it needn't be nearer the real one than the gap without.", "r²SCAN can choose the wrong magnetic order, or give one to a crystal that really has none."], "caution": "The crystal's structure or ground state is in some doubt; see the notes after the results.", "values": {"is_altermagnet": false, "largest_spin_moment_within_a_sphere_μB": 4.33}, "structure": {"cell": {"a": 3.874, "c": 8.257}, "sites": [["Pu", "2d", "1/3", "2/3", 0.3173], ["C", "1a", 0, 0, 0], ["O", "2d", "1/3", "2/3", 0.602], ["N", "2c", 0, 0, 0.1486]], "relaxed_in": "r²SCAN", "starting_structure": "a calculated one, made by putting other elements into a structure from the Materials Project or the Crystallography Open Database and relaxing it with the learned potential PET-OMat"}, "ground_state": {"method": "r²SCAN", "program": "dft", "energy_above_hull_meV_per_atom": 0, "magnetic_order": "antiferromagnetic"}, "notes_on_the_results": {"notes": ["It isn't an altermagnet, since an inversion takes one spin's atoms to the other's, which makes the two spins' bands the same at every k-point. None of the orders that were searched is one.", "The remaining notes are on the crystal's structure and ground state.", "A distortion to a lower symmetry strains the crystal by up to 1.1% and shifts atoms by up to 0.06 Å, which is averaged out in the structure that is given."]}}